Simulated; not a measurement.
{"formula": "CaHfO3", "space_group": "Cmcm", "property": "large polarons", "method": {"name": "r²SCAN, by Fröhlich's model and Feynman's solution of it, from the band masses, the Born charges and the vibrations at Γ", "program": "dft", "known_error": "In our tests on six simple semiconductors and halides, the electrons' coupling lay within 20% of the value that follows from measurements in five (listed by Devreese, arXiv:cond-mat/0004497) and was half of it in CuCl (whose measured phonon we took from memory), and holes, edges of d or f bands and compounds of Pb, Bi or Po weren't tested."}, "notes": ["Spin–orbit coupling is left out. Where an edge is made of the levels of Hf, other than s levels, it can change that carrier's mass severalfold, and the other values change with the mass.", "Masses are in electron masses, at the polar phonons' energy from each band edge, and α is the Fröhlich coupling. The model leaves out short-range forces, which can trap a carrier whatever its α.", "The remaining notes are on the crystal's structure and ground state.", "The gap in r²SCAN is typically 20 to 30% too narrow, by our tests."], "caution": "Some of these results are doubtful; see the notes after them.", "structure": {"cell": {"a": 7.967, "b": 8.032, "c": 8.041}, "sites": [["Ca", "4c", 0, 0.0071, 0.25], ["Ca", "4c", 0, 0.4819, 0.25], ["Hf", "8d", 0.25, 0.25, 0], ["O", "8e", 0.1864, 0, 0], ["O", "8f", 0, 0.3088, 0.5521], ["O", "8g", 0.1904, 0.2582, 0.25]], "relaxed_in": "r²SCAN", "starting_structure": "a calculated one from the Alexandria database"}, "values": {"electron_frohlich_coupling": null, "electron_polaron_binding_meV": null, "electron_polaron_mass_m_e": null, "hole_frohlich_coupling": null, "hole_polaron_binding_meV": null, "hole_polaron_mass_m_e": null, "mean_longitudinal_polar_phonon_meV": null}, "ground_state": {"method": "r²SCAN", "program": "dft", "energy_above_hull_meV_per_atom": 32, "magnetic_order": "none"}, "notes_on_the_results": {"notes": ["A vibration at Γ is imaginary, at 114i cm⁻¹, so the crystal would distort. That vibration's kinetic energy is 87% O and 13% Ca.", "ε∞ is 4.08. What follows is for the undistorted crystal, and leaves out any vibration that stays imaginary with the long wave's own field. By the others, 1/ε∞ − 1/ε₀, as a mean over directions, is 0.225. The longitudinal polar modes that screen most lie between 32 and 92 meV. Of all this, only ε∞ counts as a value.", "Electrons, at Γ: the conductivity mass is 0.64, and α uses ⟨√m⟩² = 0.70. Summed over the polar modes, α is 2.85, and with a mean phonon of 64 meV the length √(ħ/2mω) is 9.2 Å. The polaron is bound by 191 meV, and its mass is 1.3. With the band's anisotropy, the coupling is taken to add to the polaron's mass as α = 3.18 would in a round band. By direction and band, the masses run from about 0.47 to 1.8 or more, so one mass stands for them only roughly. None of these numbers for the electrons counts as a value, since the crystal would distort.", "Holes, at Γ: the conductivity mass is 1.2, and α uses ⟨√m⟩² = 1.5, over 2 bands. Summed over the polar modes, α is 4.13, and with a mean phonon of 64 meV the length √(ħ/2mω) is 6.4 Å. The polaron is bound by 281 meV, and its mass is 4.1. With the band's anisotropy, the coupling is taken to add to the polaron's mass as α = 4.70 would in a round band. The bands' mixing, which is left out, would make the polaron heavier. By direction and band, the masses run from about 0.72 to 5.1 or more, so one mass stands for them only roughly. None of these numbers for the holes counts as a value, since the crystal would distort.", "The remaining notes are on the crystal's structure and ground state.", "The crystal lies 32 meV per atom above another structure of this formula, one from the Materials Project in space group Pnma."]}, "run_times": {"this_property": ["r²SCAN DFPT Γ-point phonons, permittivity and Born charges with their ground state (20 atoms, 32 k-points, further k-points of its own for the field's response): 31 s on 16 vCPUs (AMD EPYC).", "r²SCAN single point with band energies (20 atoms, 32 k-points, bands at 56 k-points): 6 s on 16 vCPUs (AMD EPYC).", "Together these used 9.9 vCPU-minutes."]}}